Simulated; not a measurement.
{"formula": "La6CuGa", "space_group": "I4/mmm", "property": "magnetic ground state among collinear orders", "method": {"name": "r²SCAN", "program": "dft", "known_error": "On metals with no moment on V to Ni or in an f shell in our tests, it told rightly whether a magnet has a net moment or is an antiferromagnet in 4 of 7, gave moments to 7 of 18 that have no magnetic order, and made weak magnets' moments several times too large. Its competing phases and elements may have used any of our builds. Put on one zero, their energies agreed within 0.13 meV per atom in nine of ten, but about one magnetic run in fifty ended in another state."}, "notes": ["The moments are spins alone, and a site's is that within a sphere whose radius is about 0.4 of its atom's shortest bond.", "A label such as La1 counts that element's sites, in the structure's order.", "r²SCAN can give a metal moments that are too large, or that the real one lacks, and can choose the wrong order."], "caution": "Some of these results are doubtful; see the notes after them.", "structure": {"cell": {"a": 5.406, "c": 17.332}, "sites": [["La", "4e", 0, 0, 0.2553], ["La", "8g", 0, 0.5, 0.0985], ["Cu", "2a", 0, 0, 0], ["Ga", "2b", 0, 0, 0.5]], "relaxed_in": "r²SCAN", "starting_structure": "a calculated one from the Alexandria database"}, "values": {"magnetic_order": "antiferromagnetic", "kind_of_order_is_decided_in_this_method": true, "net_moment_μB_per_formula_unit": 0.0, "site_moments_μB": {"La1": [0.06, -0.06]}, "list_of_orders": [{"order": "the ground state's order (spins opposed in half of the La1–La1 pairs at 3.80 Å, all at 5.37 Å and none at 8.43 Å)", "energy_meV_per_magnetic_atom": -34}, {"order": "spins opposed in half of the La1–La1 pairs at 3.80 Å, all at 5.37 Å and all at 8.43 Å", "energy_meV_per_magnetic_atom": -33}, {"order": "parallel spins (0.2 μB on La)", "energy_meV_per_magnetic_atom": 0}, {"order": "spins opposed in half of the La1–La1 pairs at 3.80 Å, half at 5.37 Å and all at 8.43 Å (0.2 μB on La)", "energy_meV_per_magnetic_atom": 1.3}]}, "ground_state": {"method": "r²SCAN", "program": "dft", "energy_above_hull_meV_per_atom": 49}, "notes_on_the_results": {"notes": ["By their coarse meshes of k-points, the list's energies can be several meV off.", "Spins are opposed in half of the La1–La1 pairs at 3.83 Å and in all at 5.41 Å. The spins form alternating (110) layers, 3.8 Å apart.", "This is the lowest state found from nine collinear starts. The list's distances and energies, per magnetic atom, are from rougher runs with fewer k-points, on the structure relaxed from parallel spins. With the two compared states relaxed and with the full k-points, this state lies 42 meV per magnetic atom below parallel spins. The list leaves out the state without moments, which lies at +4.4. The atoms that count as magnetic here are 1/3 of the La."]}}